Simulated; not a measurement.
{"formula": "MoRu2Zn", "space_group": "Fm-3m", "property": "Mössbauer parameters", "of": {"nucleus": "99Ru"}, "method": {"name": "r²SCAN", "program": "dft", "known_error": "In our tests its isomer shifts missed 11 measured ones by 0.06 mm/s on average, of a range of 1.9."}, "notes": ["The parameters are for atoms at rest. Velocities are for the γ ray of 89.4 keV.", "The isomer shift is against Ru metal, from the density at the nucleus by a straight line that is fitted to the measured shifts of 11 sites. Four of those are complex ions, which we calculated in salts of our own choice."], "values": {"sites": {"Ru": {"isomer_shift_mm_per_s": -0.26, "quadrupole_coupling_mm_per_s": 0}}}, "structure": {"cell": {"a": 6.072}, "sites": [["Mo", "4a", 0, 0, 0], ["Ru", "8c", 0.25, 0.25, 0.25], ["Zn", "4b", 0.5, 0.5, 0.5]], "relaxed_in": "r²SCAN", "starting_structure": "a calculated one from the Alexandria database"}, "ground_state": {"method": "r²SCAN", "program": "dft", "energy_above_hull_meV_per_atom": 0, "magnetic_order": "none"}, "notes_on_the_results": {"notes": ["By Löwdin's projections, Ru's d orbitals hold 7.47 electrons. These counts move charge from anions to cations, so they compare only between sites with like neighbours, and to about 0.03 electron."]}, "run_times": {"this_property": ["r²SCAN single point with electric field gradients, 2 runs (4 atoms): 12 s (19×19×19 k-mesh) and 22 s (26×26×26 k-mesh) on 4 vCPUs (AMD EPYC).", "r²SCAN single point (4 atoms, 16×16×16 k-mesh): 10 s on 4 vCPUs (AMD EPYC).", "Together these used 2.9 vCPU-minutes."]}}